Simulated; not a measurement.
{"title": "PH₃(g) + Cl* → PH₂* + HCl(g), at a surface Si atom on Cl-covered Si(111)", "sort": "exchange with a surface group", "process": "epitaxy on Si from the vapour, or its doping, pretreatment or contamination", "equation": "PH₃(g) + Cl* → PH₂* + HCl(g)", "surface": "Cl-covered Si(111): unreconstructed. Each dangling bond bears Cl. The site is a surface Si atom. In the equation, * marks a group on the surface.", "molecules": ["phosphine"], "series": [{"series": "exchange with a surface group, as the reaction changes (crystal: Si; face: (111); cover of the other sites: Cl; at a surface Si atom)", "what_changes": "the reaction", "here": "PH₃(g) + Cl* → PH₂* + HCl(g)"}, {"series": "exchange with a surface group, as the face changes (reaction: PH₃(g) + Cl* → PH₂* + HCl(g); crystal: Si; cover of the other sites: Cl)", "what_changes": "the face", "here": "(111), at a surface Si atom"}, {"series": "exchange with a surface group, as the crystal changes (reaction: PH₃(g) + Cl* → PH₂* + HCl(g); face: (111); cover of the other sites: Cl)", "what_changes": "the crystal", "here": "Si, at a surface Si atom"}], "method": {"slab": "The slab has 8 atomic layers, and was built at the bulk's r²SCAN+rVV10 lattice constants. Its lowest two layers are held, as is the underside's ending of H. The top's reconstruction and cover were chosen, and weren't tested against others. For this record DFT relaxed all but the 27 held atoms of the slab's 90 (Si₇₂H₉Cl₉), in a periodic cell of 11.53 by 11.53 Å at 120° (1.15 nm²) that is 30 Å high. Any DFT that went into making the slab beforehand, as for its lattice constants, was done in our DFT code, another plane-wave PAW code.", "dft": "Plane-wave PAW DFT in VASP 6.6.1, with a cutoff of 500 eV, a 2×2 mesh of k-points shifted from Γ by 0.5 and 0.5 of a step, Gaussian smearing of 0.02 eV and a dipole correction. Each gas is one molecule in a box, at the same cutoff. The PAW datasets are VASP's Cl_h, H_GW, P_h and Si, whose projectors are applied in real space on slabs. Structures were converged on r²SCAN+rVV10's own forces, to 0.03 eV/Å unless a doubt says otherwise, by our optimiser, in which a learned potential only chooses the next point. Each energy is then a single point from a fresh start, with its total moment held at a whole number. Where a closed shell on a slab had orbitals that polarise easily, or a narrow gap, a start with opposed moments was tried too, and a triplet if that won, if the gap was narrow or, in r²SCAN+rVV10, if one atom had filled and empty levels close together. A molecule with a small gap was tried at other total moments. Other methods began from r²SCAN+rVV10's moments, and on a slab kept an open shell's total. The lowest state is given, and that search can miss a lower one. The values in HSE06-D3(BJ), rev-vdW-DF2 and RPBE are such single points on r²SCAN+rVV10's structures, and not those methods' own minima or saddles. RPBE has no dispersion term, so can put a state that dispersion binds, as it does a large adsorbed molecule, far too high. Short launches in RPBE start each run, seed its spins, and print the charges of r²SCAN+rVV10's orbitals, which they then hold still. Their energies and forces, of which VASP can warn, aren't used.", "search": "Paths were searched with the potential PET-MAD (PET-MAD-S 1.6, learned from r²SCAN without spin), with D3(BJ) added. From 1 choice of reacting atoms it relaxed 291 poses with the bonds half made, tried to climb from 10 of them to saddles, and drove the bonds from 78 other starts, and found 1 path. One of the lowest paths was then tried in DFT. A path, or another reaction altogether, may exist.", "zero_point_terms": "They are harmonic, from the vibrations of 9 atoms at and around the reacting bonds, with all the others held. Each is for r²SCAN+rVV10's own states, and needn't suit a method whose value is between others. DFT's are from central differences of 0.03 Å, which soften the turning of an X–H, so that a free H₂'s or HF's reads up to about 200i cm⁻¹. "}, "known_errors": ["This sort of step hasn't been checked against measurements. Where 17 of our saddles' energies from the gas were set against experiments, mostly for small molecules on silicon and metals, r²SCAN+rVV10 was off by 0.38 eV on average (70% of their mean size), and too low in 16. On the same structures the error was 0.30 eV (55%) in rev-vdW-DF2, 0.28 eV (51%) in RPBE. These checks, and any counts of repeated searches, are from calculations in our DFT code, another code. On our DFT code's structures for 81 cases, VASP's barriers and energies differed from that code's by a mean 0.016 eV in r²SCAN+rVV10 (1.4% of their mean size), by 0.009 eV or less in HSE06-D3(BJ) and RPBE (under 1%), and by 0.031 eV in rev-vdW-DF2 (3%). In the 38 quickest of 64 cases that were repeated whole, r²SCAN+rVV10's values differed by a median 0.013 eV (1%). But three of those searches ended with another path or site, and had values up to fourfold, or 1.5 eV, apart.", "In 94 random steps of this kind, a second search with two to four times the tries found a path more than 0.1 eV lower, or one with no barrier, in 6, where barriers averaged 1.0 eV. Six slower ones hadn't ended, and neither search can find a mechanism that wasn't among its routes.", "In our DFT code, a finer k-mesh moved barriers and reaction energies by under 0.01 eV on average (under 1%), and by 0.17 eV at most.", "Energies are electronic ones, extrapolated to no smearing, with no zero-point, thermal or entropy terms and no spin–orbit coupling. They hold for this slab and coverage, and the slab's size wasn't varied for this case."], "reacting_bonds": {"where_the_product's_search_began": "the two bonds swap partners", "bonds_to_form": ["P91–Si5", "H92–Cl89"], "bonds_to_break": ["P91–H92", "Si5–Cl89"]}, "outcome": "No path for this step was found, so the barrier is unknown. One search ended thus: “It reacted in another way first.” The product is the lowest that a separate search with the potential found, relaxed by DFT.", "values": [{"quantity": "barrier", "definition": "No path was found.", "eV": null}, {"quantity": "adsorption energy", "definition": "The energy of the adsorbed complex less that of the reactants apart. It's negative where the gas binds, before it reacts. Only places near the reacting sites were searched.", "eV": {"r²SCAN+rVV10": -0.14, "HSE06-D3(BJ)": -0.18, "rev-vdW-DF2": -0.15, "RPBE": 0.07}, "agreement": "The slab's 3 methods with dispersion agree on the sign, and span 0.04 eV, or 29% of r²SCAN+rVV10's value. RPBE, without dispersion, has the opposite sign to r²SCAN+rVV10.", "zero_point_term_to_add_eV": {"r²SCAN+rVV10": 0.02}}, {"quantity": "reaction energy", "definition": "The energy of the products apart less that of the reactants apart. It's negative where the step releases energy.", "eV": {"r²SCAN+rVV10": 0.48, "HSE06-D3(BJ)": 0.35, "rev-vdW-DF2": 0.43, "RPBE": 0.6}, "agreement": "The slab's 3 methods with dispersion agree on the sign, and span 0.13 eV, or 27% of r²SCAN+rVV10's value. RPBE, without dispersion, has the same sign as r²SCAN+rVV10.", "zero_point_term_to_add_eV": {"r²SCAN+rVV10": -0.01}}], "notes": ["HSE06-D3(BJ)'s exact exchange is on VASP's coarser grid (PRECFOCK = Fast). "], "states": {"about": "All of these are r²SCAN+rVV10's, unless a key names another method. An atom's number is its place in the cell, and a bonded neighbour is any atom within about 1.3 times the sum of the covalent radii, which at a saddle can be a mere contact. Energies count from the surface before the step, with any arriving gas far away. Stiff vibrations are the harmonic ones above 1300 cm⁻¹, of the atoms around the reacting bonds alone. A slab's gap and edges are those of the whole thin slab at its k-points, surface states and underside included, so they aren't the material's own. Those points omit Γ, so they can overstate even the slab's gap, and serve only to compare states. Where a molecule has no bound empty level, its LUMO is a state of its box. The dipole is the whole cell's, and is positive where its positive end is on top. Bader's charges are left out where their basins were doubtful, and on a slab with covalent bonds between like atoms, where their signs can mislead. Hirshfeld's are on another scale, and are usually several times smaller. ", "in_order": [{"state": "the surface before the step", "is": "a minimum", "lengths_Å": {"Si5–Cl89": 2.06}, "bonded_neighbours_Å": {"Si5": "Cl89 2.06, Si14 2.35, Si18 2.35, Si17 2.35", "Cl89": "Si5 2.06"}, "hirshfeld_charges_e": {"Si5": 0.1, "Cl89": -0.08}, "gap_eV": {"r²SCAN+rVV10": 1.19, "HSE06-D3(BJ)": 1.61}, "band_edges_from_the_vacuum_eV": {"r²SCAN+rVV10": {"highest_filled": -6.01, "lowest_empty": -4.82}, "HSE06-D3(BJ)": {"highest_filled": -6.34, "lowest_empty": -4.73}}, "dipole_e_Å": -0.69}, {"state": "the arriving gas", "is": "a molecule of PH₃", "lengths_Å": {"P91–H92": 1.42}, "stiff_vibrations_per_cm": [2391, 2400, 2401], "bonded_neighbours_Å": {"P91": "H92 1.42, H94 1.42, H93 1.42", "H92": "P91 1.42"}, "hirshfeld_charges_e": {"P91": 0.04, "H92": -0.01}, "homo_lumo_gap_eV": {"r²SCAN+rVV10": 6.75, "HSE06-D3(BJ)": 6.92}}, {"state": "the adsorbed complex", "is": "a minimum off the path, the lowest that was found with the gas whole, which may lie at another site", "energy_eV": -0.14, "lengths_Å": {"P91–H92": 1.42, "P91–Cl89": 3.7, "P91–Cl85": 3.89}, "stiff_vibrations_per_cm": [2386, 2396, 2398], "bonded_neighbours_Å": {"Cl85": "Si6 2.06", "Cl89": "Si5 2.06", "P91": "H93 1.42, H94 1.42, H92 1.42", "H92": "P91 1.42"}, "hirshfeld_charges_e": {"Cl85": -0.07, "Cl89": -0.07, "P91": 0.03, "H92": -0.01}, "gap_eV": {"r²SCAN+rVV10": 1.19, "HSE06-D3(BJ)": 1.62}, "dipole_e_Å": -0.68}, {"state": "the surface after the step", "is": "a minimum", "lengths_Å": {"P91–Si5": 2.27}, "stiff_vibrations_per_cm": [2390, 2400], "bonded_neighbours_Å": {"Si5": "P91 2.27, Si14 2.35, Si17 2.35, Si18 2.35", "P91": "H94 1.42, H93 1.42, Si5 2.27"}, "hirshfeld_charges_e": {"Si5": 0.04, "P91": 0.01}, "gap_eV": {"r²SCAN+rVV10": 1.2, "HSE06-D3(BJ)": 1.62}, "band_edges_from_the_vacuum_eV": {"r²SCAN+rVV10": {"highest_filled": -5.88, "lowest_empty": -4.69}, "HSE06-D3(BJ)": {"highest_filled": -6.17, "lowest_empty": -4.55}}, "dipole_e_Å": -0.6}, {"state": "the leaving gas", "is": "a molecule of HCl", "lengths_Å": {"H92–Cl89": 1.28}, "stiff_vibrations_per_cm": [2975], "bonded_neighbours_Å": {"Cl89": "H92 1.28", "H92": "Cl89 1.28"}, "hirshfeld_charges_e": {"Cl89": -0.11, "H92": 0.11}, "homo_lumo_gap_eV": {"r²SCAN+rVV10": 7.8, "HSE06-D3(BJ)": 8.31}}]}, "structures": {"about": "Positions in Å of the reacting groups and the atoms that hold them, with the vacuum along +z. The slab is periodic in its plane, so two bonded atoms may be printed a cell apart. The minima and saddles are r²SCAN+rVV10's.", "the surface before the step": "Si5 1.92 5.54 17.66; Si14 1.92 3.33 16.89; Si17 0.00 6.65 16.89; Si18 3.85 6.65 16.90; Cl89 1.92 5.55 19.72", "the surface after the step": "Si5 1.92 5.54 17.75; Si14 1.92 3.34 16.91; Si17 0.02 6.63 16.91; Si18 3.83 6.64 16.92; P91 1.76 5.45 20.01; H93 2.18 6.80 20.16; H94 3.08 4.94 20.16"}, "run_times": ["relaxations with the learned potential PET-MAD and D3(BJ) (90 atoms): 24 s on 8 vCPUs (AMD EPYC).", "search for the step's paths with the learned potential PET-MAD and D3(BJ), 2 runs (94 atoms): 5,813 to 8,454 s each on 16 vCPUs (AMD EPYC).", "r²SCAN+rVV10 relaxation in VASP, with the learned potential PET-MAD choosing the steps, 6 runs (90 to 94 atoms): 395 to 1,320 s each on 32 vCPUs (AMD EPYC, Intel Xeon).", "r²SCAN+rVV10 single point in VASP, after a rough start in RPBE, 6 runs (90 to 94 atoms): 290 to 595 s each on 32 vCPUs (AMD EPYC).", "r²SCAN+rVV10 relaxation of a molecule in VASP, with the learned potential PET-MAD choosing the steps, 2 runs (2 to 4 atoms): 77 to 144 s each on 8 vCPUs (AMD EPYC, Intel Xeon).", "r²SCAN+rVV10 single point of a molecule in VASP, after a rough start in RPBE, 2 runs (2 to 4 atoms): 84 to 100 s each on 8 vCPUs (AMD EPYC, Intel Xeon).", "r²SCAN+rVV10 search for saddles and their ends in VASP, with the learned potential PET-MAD choosing the steps, 2 runs (94 atoms): 15,762 to 26,428 s each on 32 vCPUs (AMD EPYC).", "search for the lowest product with the learned potential PET-MAD and D3(BJ) (94 atoms): 151 s on 16 vCPUs (AMD EPYC).", "rev-vdW-DF2 single point of a molecule in VASP, after a rough start in RPBE, 2 runs (2 to 4 atoms): 34 to 47 s each on 8 vCPUs (AMD EPYC).", "RPBE single point of a molecule in VASP, after a rough start in RPBE, 2 runs (2 to 4 atoms): 17 to 21 s each on 8 vCPUs (AMD EPYC).", "HSE06-D3(BJ) single point of a molecule in VASP, after a rough start in RPBE, 2 runs (2 to 4 atoms): 25 to 37 s each on 8 vCPUs (AMD EPYC).", "rev-vdW-DF2 single point in VASP, after a rough start in RPBE, 4 runs (90 to 94 atoms): 213 to 688 s each on 16 vCPUs (AMD EPYC).", "RPBE single point in VASP, after a rough start in RPBE, 4 runs (90 to 94 atoms): 238 to 384 s each on 16 vCPUs (AMD EPYC).", "HSE06-D3(BJ) single point in VASP, after a rough start in RPBE, 4 runs (90 to 94 atoms): 1,905 to 5,702 s each on 32 vCPUs (AMD EPYC).", "r²SCAN+rVV10 force constants by finite differences in VASP, 4 runs (90 to 94 atoms): 4,092 to 6,581 s each on 32 vCPUs (AMD EPYC, Intel Xeon).", "r²SCAN+rVV10 force constants by finite differences in VASP, 2 runs (2 to 4 atoms): 307 to 666 s each on 8 vCPUs (AMD EPYC, Intel Xeon)."]}